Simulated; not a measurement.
{"formula": "La7Bi2SbN2", "space_group": "I4/mmm", "property": "optical response and colour of a metal", "method": {"name": "r²SCAN+rVV10", "program": "dft", "known_error": "In our tests on 21 metals, its reflectance near 633 nm missed the measured one by 4 percentage points in the median, but by 19 to 28 in copper, TiN and AuAl₂, and in an earlier test by 38 in VN."}, "notes": ["The spectrum is that of independent particles, without local fields or spin–orbit coupling. The free electrons' damping isn't calculated, but taken as 0.1 eV. The transitions between bands are smeared by 0.1 eV, and their lifetimes, which would smooth peaks and dips, are left out.", "A reflectance is a flat surface's at normal incidence, and the colour is that of its mirror reflection in daylight. They and ε are means over polarisations. The film is free-standing and has that mean ε, and the sunlight is AM1.5G. The sphere is far smaller than the wavelength, and a value for a range is a mean over photon energy. The dip is the lowest clear local minimum from 390 to 750 nm, and its place is only rough.", "r²SCAN+rVV10 misplaces the f levels of La, so the transitions from or to them are unreliable.", "The lowest plasmon is taken as the first energy at which ε₁ rises through zero with an ε₂ under 2, or under 5 if that zero is sharp. The strongest peak of energy loss can lie far higher. Over 8 eV ε₁ often grazes zero, so the plasmon can be many eV wide, and another zero could have counted. Its energy hasn't been tested against measurement."], "structure": {"cell": {"a": 5.027, "c": 26.842}, "sites": [["La", "2a", 0, 0, 0], ["La", "4e", 0, 0, 0.191], ["La", "8g", 0, 0.5, 0.0885], ["Bi", "4e", 0, 0, 0.3185], ["Sb", "2b", 0, 0, 0.5], ["N", "4e", 0, 0, 0.1013]], "relaxed_in": "r²SCAN+rVV10", "starting_structure": "a calculated one from the Alexandria database"}, "values": {"unscreened_plasma_energy_of_free_electrons_eV": 3.21, "least_unscreened_plasma_energy_over_polarisations_eV": 1.35, "polarisation_of_plasmon_and_onset": "across c", "lowest_plasmon_eV": 11.06, "interband_onset_eV": null, "reflectance_percent": {"450 nm": 36, "550 nm": 33, "633 nm": 26, "650 nm": 26}, "permittivity_at_633_nm": {"ε1": 5.1, "ε2": 5.8}, "dip_in_reflectance": {"wavelength_nm": 650, "reflectance_percent": 26}, "interband_ε2": {"0.5 eV": 40, "0.75 eV": 31, "1 eV": 22, "1.25 eV": 14, "1.5 eV": 8.2, "2 eV": 6.2, "3 eV": 11, "5 eV": 10}, "colour_CIELAB": {"L*": 64, "a*": -4, "b*": -6, "C*": 7}, "sunlight_absorbed_by_an_opaque_piece_percent": 54, "daylight_through_a_10_nm_film_percent": 46, "width_of_hyperbolic_range_eV": 0.0, "absorption_of_a_small_sphere_in_water_um2_per_um3": {"400 to 700 nm": 14, "700 to 1350 nm": 13}, "mean_interband_ε2_from_800_to_2500_nm": 22}, "ground_state": {"method": "r²SCAN+rVV10", "program": "dft", "energy_above_hull_meV_per_atom": 36, "magnetic_order": "none"}, "notes_on_the_results": {"notes": ["The free electrons' plasma energy is 3.21 eV (3.8 across c and 1.3 along c). The plasmon is given for light polarised across c, where the crystal conducts best. That polarisation's ε₁ first rises through zero at 1.56 eV, but with an ε₂ of 5.8 that is too damped to count as a plasmon. The lowest zero that is sharp, or has little loss, is the plasmon at 11.06 eV.", "Up to 8 eV, the mean ε₂ of the transitions between bands has a local peak of 11 at 3.7 eV. For light polarised across c, the ε₂ of the transitions between bands is already over 1 at 0.3 eV, the lowest energy that is looked at, so no onset is given. A clear window, in which it stays under 1 just above the plasmon, is looked for only where the plasmon lies under 5 eV.", "At 633 nm, depending on the polarisation, it reflects 28% across c and 24% along c, a contrast of 4 points.", "Between 0.5 and 5 eV, a small sphere of it in water absorbs with its most prominent peak at 1.49 eV, where its cross-section for each volume is 19 μm² per μm³ and ε is −1.3 + 6.2i for the polarisation that absorbs most. By 5 eV that cross-section has risen further, to 49. The sphere's plasmon needs ε₁ near −3.5 and a small ε₂.", "From 0.3 eV, the lowest energy that is looked at, to 1.03 eV, ε₁ is negative for one polarisation and positive for another, and that is the widest of several such stretches. But to count as hyperbolic it has to be larger in size than ε₂ in both, and no such range is 0.05 eV wide. Within that stretch it comes nearest at 0.30 eV, where ε is −123 + 91i across c and 37 + 73i along c."]}, "run_times": {"this_property": ["r²SCAN+rVV10 single point with independent-particle optics (12 atoms, 243 k-points, 248 bands, k·p interpolation between the k-points): 3.2 min on 4 vCPUs (AMD EPYC)."]}}